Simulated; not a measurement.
{"formula": "KAg2CrCl6", "space_group": "R3", "property": "magnetic ground state among collinear orders", "method": {"name": "r²SCAN+U+rVV10 (U = 1 eV on Cr)", "program": "dft", "known_error": "On oxides and halides with a U in our tests, it told rightly whether a magnet has a net moment or is an antiferromagnet in 158 of 184, missed measured ordered moments by 0.3 μB on average, and gave an order to 10 of 11 that really have none. Its competing phases and elements may have used any of our builds. Put on one zero, their energies agreed within 0.13 meV per atom in nine of ten, but about one magnetic run in fifty ended in another state."}, "notes": ["The moments are spins alone, and a site's is that within a sphere whose radius is about 0.4 of its atom's shortest bond.", "In our tests on five chlorides and bromides, the gap in r²SCAN with a U was up to 1.5 eV too narrow."], "caution": "Some of these results are doubtful; see the notes after them.", "structure": {"cell": {"a": 6.777, "c": 18.242}, "sites": [["K", "3a", 0, 0, 0], ["Ag", "3a", 0, 0, 0.1889], ["Ag", "3a", 0, 0, 0.7135], ["Cr", "3a", 0, 0, 0.5146], ["Cl", "9b", 0.0031, 0.2924, 0.4411], ["Cl", "9b", 0.0746, 0.7004, 0.259]], "relaxed_in": "r²SCAN+U+rVV10 (U = 1 eV on Cr)", "starting_structure": "a calculated one from the Alexandria database"}, "values": {"magnetic_order": "ferromagnetic", "kind_of_order_is_decided_in_this_method": false, "net_moment_μB_per_formula_unit": 3.0, "magnetisation_T": 0.14, "site_moments_μB": {"Cr": 2.76}, "list_of_orders": [{"order": "parallel spins", "energy_meV_per_magnetic_atom": 0}, {"order": "spins opposed in 2/3 of the Cr–Cr pairs at 6.78 Å and 1/3 at 7.23 Å", "energy_meV_per_magnetic_atom": 0.2}, {"order": "spins opposed in 2/3 of the Cr–Cr pairs at 6.78 Å and 2/3 at 7.23 Å", "energy_meV_per_magnetic_atom": 0.4}, {"order": "spins opposed in none of the Cr–Cr pairs at 6.78 Å and all at 7.23 Å", "energy_meV_per_magnetic_atom": 0.8}]}, "ground_state": {"method": "r²SCAN+U+rVV10", "program": "dft", "energy_above_hull_meV_per_atom": 51}, "notes_on_the_results": {"notes": ["A second start reached a lower form with another magnetic state, so the kind of order isn't decided.", "By their coarse meshes of k-points, the list's energies can be several meV off.", "The lowest orders that were compared lie within 1 meV per magnetic atom of each other, so in this method the crystal would order only below about 10 K, if at all, unless other pairs of spins couple more strongly.", "Started from a learned potential's guess instead, DFT relaxes the crystal into another form, with space group R-3 and 26.15 Å³ per atom, which is 9 meV per atom lower, and which the energy above the hull doesn't count. That form is antiferromagnetic, with moments of up to 2.76 μB within atomic spheres.", "The magnetic order is undecided, since the lowest states are too close to rank with confidence. One of them has opposed spins and no net moment, and the values are for another.", "This is the lowest state found from five collinear starts. The list's distances and energies, per Cr, are from rougher runs with fewer k-points, on the structure relaxed from parallel spins. With the full k-points, and relaxed only where that promised a gain, the best other state lies 0.2 meV per Cr higher. The list leaves out the state without moments, which lies at +3263."]}}